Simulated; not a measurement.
{"formula": "WSe2", "space_group": "P6_3/mmc", "property": "the optical frequencies, with the atoms that move in each", "method": {"name": "lattice dynamics at Γ, starting from the crystal as relaxed in rVV10", "program": "VASP 6.6.1", "run_in": "rVV10", "as_run": ["VASP calculated the vibrations at Γ from displacements in rVV10, for the relaxed crystal."], "in_general": "The harmonic frequencies at the zone centre of the primitive cell are calculated in the ground state's own method and magnetic order, for a metal or an insulator. They leave out the longitudinal shift, anharmonicity and the rest of the zone, so they can't show that a crystal is stable. Against 15 or more crystals' measurements, r²SCAN's and HSE06's highest frequency was typically 2 or 3% off, more if soft. Our DFT code gives the force constants, or VASP the forces on displaced atoms, from which our own scripts take them. The scripts impose the crystal's symmetry and the acoustic sum rule, and find the modes."}, "notes": ["VASP calculated the vibrations at Γ from displacements in rVV10, for the relaxed crystal."], "values": {"lowest_optical_vibration_at_Γ_in_cm⁻¹": 21, "highest_vibration_at_Γ_without_the_longitudinal_shift_in_cm⁻¹": 289}, "structure": {"cell": {"a": 3.357, "c": 13.206}, "sites": [["W", "2c", "1/3", "2/3", 0.25], ["Se", "4f", "1/3", "2/3", 0.6213]], "relaxed_in": "rVV10", "starting_structure": "a measured one from the Crystallography Open Database"}, "notes_on_the_results": {"notes": ["Optical vibrations at Γ in cm⁻¹, each with the element that has the largest share of its kinetic energy: 21 (×2, 54% W), 41 (55% W), 161 (×2, 100% Se), 163 (×2, 100% Se), 228 (×2, 54% Se), 228 (×2, 54% Se), 233 (100% Se), 238 (100% Se), 286 (54% Se), 289 (55% Se). In a polar crystal these are the transverse frequencies.", "Each element's frequency in cm⁻¹, if one of its atoms moved in every primitive cell, all in step, with the other atoms held, as a root mean square over sites and directions: W 170 and Se 187. That leaves out the forces between an atom and its own copies, the nearest 3.4 Å away, so an atom that moved alone could be far faster. The root mean square of all the frequencies at Γ, with the three acoustic ones as zero, is 182 cm⁻¹."]}, "run_times": {"this_calculation": ["VASP, rVV10 forces in one displaced cell for Γ phonons, 8 runs (6 atoms): from 70 s (243 k-points) to 3.9 min (900 k-points) on 16 vCPUs, summing to 17 min."]}}